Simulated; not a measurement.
{"formula": "CsNa2Gd2(BO3)(PO4)2", "space_group": "Cmcm", "property": "Mössbauer parameters", "of": {"nucleus": "155Gd"}, "method": {"name": "r²SCAN", "program": "dft", "known_error": "In our tests its isomer shifts missed 17 measured ones by 0.02 mm/s on average, of a range of 0.7."}, "notes": ["The parameters are for atoms at rest. Velocities are for the γ ray of 86.5 keV. The coupling is eQVzz, for the ground level's tabulated quadrupole moment Q of +1270 mb (Stone, IAEA, INDC(NDS)-0833, 2021).", "The isomer shift is against a source in SmPd₃, from the density at the nucleus by a straight line that is fitted to the measured shifts of 17 sites. Thirteen of those sites are in closely related silicides, and none is in an oxide. In our tests on three metals, Vzz was 0.4 to 1.6 times the measured one.", "Spin–orbit coupling is left out, which can move the gradients at and beside Gd. In our tests it moved some heavy elements' by next to nothing, and Bi's in Bi₂Se₃ by over half.", "The gradients are those of the magnetic state, whose order, uneven filling of the orbitals or slight distortion can give a site a gradient or an asymmetry that the structure's symmetry forbids.", "The remaining notes are on the crystal's structure and ground state.", "The gap in r²SCAN is typically 20 to 30% too narrow, by our tests.", "r²SCAN can choose the wrong magnetic order, or give one to a crystal that really has none."], "structure": {"cell": {"a": 7.033, "b": 15.176, "c": 10.674}, "sites": [["Cs", "4c", 0, 0.0169, 0.25], ["Na", "8g", 0.241, 0.2599, 0.25], ["Gd", "8f", 0, 0.3808, 0.0281], ["B", "4c", 0, 0.4814, 0.25], ["P", "8f", 0, 0.1837, 0.525], ["O", "4c", 0, 0.3896, 0.25], ["O", "8f", 0, 0.224, 0.1076], ["O", "8f", 0, 0.2638, 0.6153], ["O", "8f", 0, 0.4777, 0.6354], ["O", "16h", 0.1774, 0.1271, 0.5491]], "relaxed_in": "r²SCAN", "starting_structure": "a calculated one from the Open Quantum Materials Database"}, "values": {"sites": {"Gd": {"isomer_shift_mm_per_s": 0.55, "quadrupole_coupling_mm_per_s": 2.19, "Vzz_1e21_V_per_m2": 4.98, "asymmetry": 0.43, "Vzz_axis": "towards a neighbouring O"}}}, "ground_state": {"method": "r²SCAN", "program": "dft", "energy_above_hull_meV_per_atom": 0, "magnetic_order": "antiferromagnetic"}, "notes_on_the_results": {"notes": ["No hyperfine field is given, since in our tests at Eu and Gd its contact part was 3 to 8 times the whole measured field."]}, "run_times": {"this_property": ["r²SCAN single point with electric field gradients (38 atoms, 72 k-points, spin-polarised): 1.8 min on 16 vCPUs (Intel Xeon)."]}}